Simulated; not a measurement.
{"formula": "TiTe2", "space_group": "P-3m1", "property": "pair of antisites", "of": {"defect": "Te and Ti on each other's sites", "charge": 0}, "method": {"name": "r²SCAN+rVV10 supercell, relaxed in a fixed cell", "program": "dft", "known_error": "It wasn't checked against measurement; in seven tests a larger cell changed it by up to 0.34 eV, and may change it by more where the two atoms aren't neighbours or leave their sites."}, "notes": ["The values leave out spin–orbit coupling."], "caution": "The crystal's structure or ground state is in some doubt; see the notes after the results.", "structure": {"cell": {"a": 3.78, "c": 6.622}, "sites": [["Ti", "1a", 0, 0, 0], ["Te", "2d", "1/3", "2/3", 0.2564]], "relaxed_in": "r²SCAN+rVV10", "starting_structure": "a measured one from the Crystallography Open Database"}, "values": {"energy_to_exchange_two_nearby_atoms_eV": null}, "ground_state": {"method": "r²SCAN+rVV10", "program": "dft", "energy_above_hull_meV_per_atom": 0, "magnetic_order": "none"}, "notes_on_the_results": {"notes": ["Its energy isn't settled. It changes the moments of atoms over 5.4 Å away by up to 0.5 μB, so either its own holes or electrons have settled far from it, or the whole supercell has turned magnetic. In a supercell of 54 atoms that repeats every 11.3 Å, the calculation gave 5.10 eV for the exchange of Te–Ti (5.39 Å). The cell's net moment changed by 5.81 μB. A lone swap's energy in this crystal may be very different, so nothing here counts as a value. A learned potential (PET-OMat) gave DFT its first guess.", "The remaining notes are on the crystal's structure and ground state.", "Only estimates put some other structures of this formula higher, so one may still be lower. They rest on stored DFT results in the DFT code's r²SCAN, shifted by a fit to the scale of the DFT code's r²SCAN+rVV10. Only the shift depends on structures that a learned potential relaxed."]}, "run_times": {"this_property": ["The learned potential PET-OMat, relaxations of a supercell with an antisite pair, 2 runs (54 atoms): 27 s (1 defect position) and 44 s (2 defect positions) on 16 vCPUs.", "r²SCAN+rVV10 relaxation in a fixed cell, 6 runs (54 atoms, 18 k-points): from 10 min (4 steps) to 76 min (spin-polarised, 7 steps) on 16 vCPUs, summing to 3.2 h.", "r²SCAN+rVV10 single point, 4 runs (54 atoms, 18 k-points, spin-polarised): 9.5 to 15 min each on 16 vCPUs, summing to 46 min.", "r²SCAN+rVV10 single point, 2 runs (3 atoms): 4 s (324 k-points) and 12 s (2,250 k-points) on 4 vCPUs (AMD EPYC).", "r²SCAN+rVV10 single point (54 atoms, 5×5×5 k-mesh, spin-polarised): 21 min on 32 vCPUs (AMD EPYC).", "Together these used 75 vCPU-hours.", "Its runs, timed or not, include those on the perfect crystal."]}}